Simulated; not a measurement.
{"formula": "V3Cr3Sn2", "space_group": "R32", "property": "orbital make-up of the electronic states", "method": {"name": "r²SCAN, with Löwdin's projections of the states", "program": "our DFT code", "known_error": "In our tests on 61 crystals, our DFT code and VASP agreed within 0.05 eV on a centre and 1 point on a share nine times in ten, but another choice of orbitals often changes a share by 10 to 60% of itself, and typically moves a centre by 0.1 eV, or by 0.3 for an early metal's d and 0.7 for a metal's p."}, "notes": ["Our DFT code projects the states on free atoms' orbitals, made orthogonal by Löwdin's method, and our own script averages over energy, so counts and shares are approximate.", "A shell's centre is the mean energy of the middle 80% of its filled states, over all its element's atoms, and its marks are the means around their 10% and 90% points. Its count includes its share of the bonds, so a formally empty shell has one too.", "Energies are from the Fermi level, and states are counted down to −17 eV. A shell may have gaps between its marks, so its centre is a mean and needn't be a level. Weight in a distant band can pull a mark far out, and the centre too.", "Densities of states are of both spins, and are converged to about 5%, except beside narrow peaks and in dips. Those at the Fermi level are averaged over about 0.1 eV, so beside a steep edge they take in its tail.", "The rest of the states lies in shells that aren't named, such as most elements' outer s, or in no orbital, as between the atoms. Most metals' empty p shells aren't projected on, so their neighbours' counts and shares take in part of that weight.", "These states are calculated without spin–orbit coupling, which would split Sn 5p.", "The remaining notes are on the crystal's structure and ground state.", "r²SCAN puts the magnetic metals Cr, Fe and Co too low in energy beside many of their compounds, so one that has been made can seem unstable, most of all where that element is among its competing phases. r²SCAN puts grey tin, the reference for Sn, about 0.1 eV per atom too far below white tin, the metal (against the real difference in Mehl et al., arXiv:2010.07168). So a metal's formation energy can be about 0.1 eV too high for each Sn atom, as our fit to measured intermetallics also finds, with a wide scatter. That changes its energy above the hull only where elemental Sn is a competing phase.", "r²SCAN can give a metal moments that are too large, or that the real one lacks, and can choose the wrong order.", "r²SCAN's large moments on V or Cr made several metals' volumes over 5% too large in our tests."], "caution": "The crystal's structure or ground state is in some doubt; see the notes after the results.", "values": {"filled_shells": {"V 3d": {"electrons_per_atom": 3.9, "centre_eV": -1.7, "lower_mark_eV": -3.7, "upper_mark_eV": -0.5}, "Cr 3d": {"electrons_per_atom": 5.1, "centre_eV": -2.23, "lower_mark_eV": -3.9, "upper_mark_eV": -0.9}, "Sn 5s": {"electrons_per_atom": 1.3, "centre_eV": -8.71, "lower_mark_eV": -9.7, "upper_mark_eV": -5.3}, "Sn 5p": {"electrons_per_atom": 3.3, "centre_eV": -3.65, "lower_mark_eV": -5.4, "upper_mark_eV": -1.4}}, "states_at_the_fermi_level_per_eV_per_atom": 0.34, "mean_states_per_eV_per_atom_in_ranges_from_the_fermi_level": {"−1.5 to 0 eV": 0.83, "−0.3 to 0 eV": 0.41, "0 to 0.3 eV": 0.42, "0 to 1.5 eV": 0.81}, "shares_at_the_fermi_level_percent": {"V 3d": 53, "Cr 3d": 26, "Sn 5p": 8, "Sn 5s": 1, "the rest": 12}, "states_at_the_fermi_level_per_eV_per_atom_of_its_element": {"V 3d": 0.48, "Cr 3d": 0.24, "Sn 5s": 0.016, "Sn 5p": 0.11}}, "structure": {"cell": {"a": 7.178, "c": 8.773}, "sites": [["V", "9d", 0.7526, 0, 0], ["Cr", "9e", 0.2468, 0, 0.5], ["Sn", "6c", 0, 0, 0.2496]], "relaxed_in": "r²SCAN", "starting_structure": "a guess, made by putting other elements into a structure that a learned potential had relaxed, and scaling its cell"}, "ground_state": {"method": "r²SCAN", "program": "our DFT code", "energy_above_hull_meV_per_atom": 98, "magnetic_order": "ferrimagnetic"}, "notes_on_the_results": {"notes": ["Within 1.5 eV of the Fermi level the density of states, per eV and atom and averaged over about 0.1 eV, is highest (1.30) at −1.30 eV. It stays above half of that from −2.73 to −0.33 eV, which reaches beyond those 1.5 eV. Within 1.5 eV of the Fermi level it is lowest (0.34) at +0.05 eV.", "The remaining notes are on the crystal's structure and ground state.", "A non-collinear magnetic order, of which none was calculated, is likely to be lower.", "In its magnetic order, a distortion strains the crystal by up to 0.8% and shifts atoms by up to 0.07 Å, which is averaged out in the structure that is given."]}, "run_times": {"this_property": ["Our DFT code, r²SCAN single point with density of states (8 atoms, 7×7×7 k-mesh, 13×13×13 k-mesh for the density of states, spin-polarised): 2.1 min on 16 vCPUs (AMD EPYC)."]}}